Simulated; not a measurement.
{"formula": "MnCo2Ru", "space_group": "P4/mmm", "property": "plasma frequency and Fermi velocity", "method": {"name": "r²SCAN", "program": "The DFT code and BoltzTraP2 26.3.1", "known_error": "In our tests on 28 metals, its plasma frequencies missed the measured ones by 13% in the median and were mostly too high, most of all in the magnets Fe and FeSn, at 1.7 and 2.6 times the measured."}, "notes": ["BoltzTraP2 interpolated the bands from 360 irreducible k-points. The sums over the Fermi surface are at 300 K, without spin–orbit coupling. The plasma frequency is Drude's, unscreened. All electrons are taken to have one mean free path λ, which isn't calculated. Correlations that make electrons heavier are left out.", "These are the figures of the magnetic order that is given, and can change much with that order.", "The remaining notes are on the crystal's structure and ground state.", "r²SCAN puts the magnetic metals Cr, Fe and Co too low in energy beside many of their compounds, so one that has been made can seem unstable, most of all where that element is among its competing phases.", "r²SCAN can give a metal moments that are too large, or that the real one lacks, and can choose the wrong order."], "caution": "The crystal's structure or ground state is in some doubt; see the notes after the results.", "values": {"plasma_frequency_eV": 4.0, "rms_fermi_velocity_1e5_m_per_s": 3.4, "resistivity_times_mean_free_path_1e-16_ohm_m2": 12.1, "lowest_plasma_frequency_eV": 3.9, "highest_plasma_frequency_eV": 4.19, "resistivity_times_mean_free_path_along_best_axis_1e-16_ohm_m2": 10.9, "resistivity_times_mean_free_path_along_worst_axis_1e-16_ohm_m2": 12.8, "spin_polarisation_of_current_percent": -56}, "structure": {"cell": {"a": 3.615, "c": 3.77}, "sites": [["Mn", "1a", 0, 0, 0], ["Co", "2e", 0, 0.5, 0.5], ["Ru", "1c", 0.5, 0.5, 0]], "relaxed_in": "r²SCAN", "starting_structure": "a calculated one from the Alexandria database"}, "ground_state": {"method": "r²SCAN", "program": "dft", "energy_above_hull_meV_per_atom": 145, "magnetic_order": "ferrimagnetic"}, "notes_on_the_results": {"notes": ["The plasma frequency is 3.90 eV in the ab plane and 4.19 along c, with a root mean square of 4.00.", "The resistivity times λ is 12.8 × 10⁻¹⁶ Ω m² in the ab plane and 10.9 along c, with a harmonic mean of 12.1.", "The mean plasma frequency is 1.88 eV for the majority spin and 3.53 eV for the minority spin, which add in squares. In these sums the two spins have 0.07 and 0.58 states per eV and atom, with root-mean-square velocities of 4.86 and 3.18 × 10⁵ m/s. With one relaxation time, the current's spin polarisation is 56%, in favour of the minority spin.", "The remaining notes are on the crystal's structure and ground state.", "The ground state leaves out spin–orbit coupling, which is strong on Ru, and can change or remove the moments, and with them the order and any gap."]}, "run_times": {"this_property": ["r²SCAN single point with band energies (4 atoms, 4,056 k-points, bands at 147 k-points, spin-polarised): 58 s on 4 vCPUs (Intel Xeon).", "r²SCAN single point with band energies, 2 runs (4 atoms, 4,056 k-points, spin-polarised): 15 s (bands at 320 k-points) and 16 s (bands at 360 k-points) on 16 vCPUs (Intel Xeon).", "BoltzTraP2, band interpolation and Boltzmann transport, 2 runs (4 atoms, 12 bands): 8 s (147 irreducible k-points) and 8 s (360 irreducible k-points) on 4 vCPUs (AMD EPYC).", "Together these used 13 vCPU-minutes."]}}